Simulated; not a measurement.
{"kind": "the pinning of a ferroelectric domain wall by a point defect", "material": "Hf₀.₅Zr₀.₅O₂ (ordered, in planes that alternate along c)", "phase": "the polar orthorhombic phase (Pca2₁), with its long axis a, its polar and spacer layers of oxygen stacked along b, and its polar axis c. Its non-polar parent is taken as the cubic fluorite", "condition": "on its own relaxed lattice", "wall": "180° wall on (010), with the tetragonal pattern reversed and the polar layers in register, which is locally Pbca", "domains": "B is A under the operation (a,b,−c) about a cation's site of the cubic fluorite. The tetragonal pattern is the oxygen columns' alternating shift along a.", "route": "As the wall moves, the threefold oxygens pass through the cations' plane, into the next tetrahedron along c. A layer that is half switched shears towards the monoclinic phase, and isn't counted as a form of this wall.", "defect": "a vacancy of O, neutral", "site": "at (0.25, 0.75, 0.25) of the non-polar parent's cell. The oxygen's site has 3 cation neighbours in A and 3 in B", "method": "Plane-wave PAW DFT at 0 K, with no applied field and no zero-point energy, in our DFT code, whose builds are named with the runs below. The main method is r²SCAN+rVV10, on whose forces the structures were relaxed. The periodic cell has 168 sites and two walls, and is 35 Å long. Its vectors are held at the clean cell's, midway through a step. The defect repeats every 7.3 Å along the wall, one to 53 Å², and every energy is for that area. One wall was put at 4 places, 5.0 Å apart. At each, the defect began on its own site, wherever the switching had carried that, and its diffusion wasn't searched. Deep in a domain the defect lies 12.6 Å or more from either wall. Each time DFT relaxed it, the learned potential PET-MAD then relaxed 11 shaken copies, and DFT tried the lowest other forms that it found, and those from the wall's other places, if any. PET-MAD also relaxed up to 22 starts each time with one nearby oxygen moved by about 1 Å. DFT tried up to three low forms from those, and any like forms from the other places, short of a hop, which lowered none of the structures. Switching carries the defect along, and a wall that leaves it behind wasn't calculated. A wall's stated distance leaves out any slide or lean of under a fifth of a step. At its lowest place, the host's moves and any empty site count from a clean cell whose wall lies only about there, which can shift them by 0.1 Å or more. A climbing elastic band joins each place to the next. It began on the clean wall's path, and on another too where PET-MAD found a lower one from other orders of the moving rows. The values in r²SCAN, PBEsol, LDA and HSE06 are single points on the main method's structures, stretched to each one's own lattice, which tend to agree better than separate relaxations would. Our DFT code's energies are on a shifted 2×2×1 k-mesh, at a cutoff of 540 eV (510 in HSE06). Its search for lower electronic states was on for each of those points. They began as closed shells, and all of the main method's were also tested with spin.", "numerical_checks": "For 55 cases in AlN, GaN and ZnO, a cell of 1.5 or 2 times the area, with longer columns, changed 54 bindings by 0.012 eV on average (7% of their mean size, and 0.15 eV at most, though some under 0.04 eV rose by half or more), and one by 0.22 eV, or 46% (GaN's N vacancy with a charge of +3, which took another form in the wider cell). But the barrier through the defect, less the clean wall's, fell in 46 of the 47 that have one, on average by about 100% of its mean size, and in nine enough to change its sign. For three defects in PbTiO₃, at 2.25 times the area, those two changes were 27% and 87%. For six at HfO₂'s Pbca wall, at twice the area, they were 7% and 104%, and for a charged vacancy the second changed sign. At another of HfO₂'s (010) walls three bindings fell by 8 to 38%, most for a charged vacancy that had held the wall partway through a step. So barriers, and such bindings, hold only for the cell that is named. Other walls of fluorites, and the niobates, hadn't been compared so. In 16 cases VASP's bindings on the same structures differed by 4% on average. Three times as many shaken copies changed none of 15 defects in AlN, HfO₂ and PbTiO₃ by over 1 meV, but shakes can miss a lower form altogether. Only fluorites can have had such starts, and the method says if they did. ", "series": ["The 180° wall on (010), with the tetragonal pattern reversed and the polar layers in register, which is locally Pbca, moving so that the threefold oxygens pass through the cations' plane, into the next tetrahedron along c, in Hf₀.₅Zr₀.₅O₂ (ordered, in planes that alternate along c), on its own relaxed lattice, with a defect at (0.25, 0.75, 0.25) of the non-polar parent's cell, in a supercell of 168 sites, changing the defect", "The 180° wall on (010), with the tetragonal pattern reversed and the polar layers in register, which is locally Pbca, moving so that the threefold oxygens pass through the cations' plane, into the next tetrahedron along c, in Hf₀.₅Zr₀.₅O₂ (ordered, in planes that alternate along c), with a vacancy of O, neutral, at (0.25, 0.75, 0.25) of the non-polar parent's cell, changing the biaxial strain", "The 180° wall on (010), with the tetragonal pattern reversed and the polar layers in register, which is locally Pbca, moving so that the threefold oxygens pass through the cations' plane, into the next tetrahedron along c, with a vacancy of O, neutral, at (0.25, 0.75, 0.25) of the non-polar parent's cell, in a supercell of 168 sites, changing the crystal"], "lab_check": "No measured wall energy, barrier or binding energy was found for HfO₂ or ZrO₂, so these values are unchecked. Of the first twelve 180° walls calculated in Hf₀.₅Zr₀.₅O₂, the main method's lowest is the one that is locally Pbca, which is the one that has been imaged (PMC8814215). That is a weak test, since earlier calculations agree. A preprint's line scans find more La at two of HfO₂'s walls than in the domains (arXiv:2603.15041), and our mark, set beforehand, was that La paired with a vacancy binds by over 0.05 eV at more than half of the walls. It does so at four of the six that were calculated, one of them by only 0.07 eV, and the other two give no binding, since the vacancy hops. That too is weak, as it tests only a sign, and our rule for telling a hop was settled after those runs.", "frame": "The wall lies in the xy plane, with the domain A above it and B below, and a step moves it upwards, so that B grows. From the non-polar parent, A's cations are shifted against its anions towards +x, and B's towards −x, and at a 90° wall both towards +z as well. A row is a line of atoms along x.", "meanings": "The binding energy is how far the lowest of the wall's places lies below the defect deep in the domain that it prefers. It's about zero or negative for a defect that repels the wall. It's counted from the named site, and another may be far lower even in a domain. The highest climb is the largest rise from any place to a later one as the wall passes, where steps beyond those calculated are taken to have the clean barrier.", "binding_energy_eV": {"r²SCAN+rVV10": 0.013, "r²SCAN": 0.013, "PBEsol": 0.017, "LDA": 0.019, "HSE06": 0.01}, "energy_deep_in_B_less_that_deep_in_A_eV": {"r²SCAN+rVV10": 0.0, "r²SCAN": 0.001, "PBEsol": 0.0, "LDA": 0.0, "HSE06": 0.001}, "clean_wall's_barrier_eV": {"r²SCAN+rVV10": 0.743, "r²SCAN": 0.774, "PBEsol": 0.729, "LDA": 0.766, "HSE06": 0.849}, "barrier_of_the_step_through_the_defect_upwards_and_downwards_eV": {"r²SCAN+rVV10": [0.744, 0.675], "r²SCAN": [0.78, 0.713], "PBEsol": [0.731, 0.664], "LDA": [0.757, 0.685], "HSE06": [0.838, 0.78]}, "highest_climb_to_pass_the_defect_upwards_and_downwards_eV": {"r²SCAN+rVV10": [0.809, 0.795], "r²SCAN": [0.837, 0.823], "PBEsol": [0.787, 0.77], "LDA": [0.829, 0.809], "HSE06": [0.904, 0.893]}, "agreement": "Every method puts the defect's binding energy to the wall within 0.02 of zero. The methods agree on the sign of the barrier of the step through the defect, as the mean of its two directions, less the clean wall's, and span 40% of the largest value. The methods agree on the sign of the highest climb to pass the defect, in the harder direction, less the clean wall's barrier, and span 17% of the largest value.", "as_the_wall_passes": {"states": ["defect deep in A", "wall 7.5 Å below the defect", "top of band 1", "wall 2.5 Å below the defect", "top of band 2", "wall 2.5 Å above the defect", "top of band 3", "wall 7.5 Å above the defect", "defect deep in B"], "energies_eV": {"r²SCAN+rVV10": [0.0, 0.0, 0.748, -0.013, 0.731, 0.056, 0.796, 0.002, 0.0], "r²SCAN": [0.0, 0.001, 0.779, -0.013, 0.767, 0.054, 0.824, 0.002, 0.001], "PBEsol": [0.0, 0.0, 0.739, -0.017, 0.714, 0.05, 0.77, 0.0, 0.0], "LDA": [0.0, -0.001, 0.776, -0.02, 0.737, 0.052, 0.809, 0.0, 0.0], "HSE06": [0.0, 0.001, 0.854, -0.01, 0.828, 0.048, 0.894, 0.003, 0.001]}}, "in_r²SCAN+rVV10": {"clean_wall_energy_mJ_per_m2": -31, "single_domain": {"lattice_Å": {"a": 5.251, "b": 5.039, "c": 5.063}, "change_of_polarisation_as_the_wall_passes_by_Berry_phases_µC_per_cm2": 134.4}, "deep_in_A": {"a vacancy of O": {"distances_of_the_nearest_counter_ions_from_the_empty_site_Å": [2.03, 2.14, 2.17, 3.21]}, "furthest_move_of_a_host_atom": "O, by 0.08 Å"}, "deep_in_B": {"a vacancy of O": {"distances_of_the_nearest_counter_ions_from_the_empty_site_Å": [2.03, 2.14, 2.17, 3.21]}, "furthest_move_of_a_host_atom": "O, by 0.08 Å"}, "at_the_lowest_of_the_wall's_places": {"a vacancy of O": {"distances_of_the_nearest_counter_ions_from_the_empty_site_Å": [2.03, 2.13, 2.2, 3.28]}, "furthest_move_of_a_host_atom": "O, by 0.08 Å"}}, "from_the_last_filled_level_to_the_first_empty_one_on_the_k-mesh_deep_in_A_deep_in_B_and_at_the_lowest_place_eV": {"r²SCAN+rVV10": [1.52, 1.52, 1.52], "HSE06": [2.12, 2.12, 2.08], "with_the_walls_and_no_defect": {"r²SCAN+rVV10": 4.6, "HSE06": 5.72}}, "structure_in_r²SCAN+rVV10": {"about": "The atoms within 3.9 Å of the defect at the lowest of the wall's places, in Å from it.", "atoms": ["Hf -0.650 0.869 -1.717", "Hf -0.668 -1.771 0.977", "Zr 1.901 0.519 0.970", "O 0.613 -0.704 2.265", "O 0.026 2.561 -0.708", "O -0.008 -2.595 -0.743", "O 0.639 -0.543 -2.636", "O 0.618 1.920 1.941", "O -2.525 -1.308 0.029", "O 2.563 -1.288 0.037", "O -2.528 1.340 -0.783", "O 2.549 1.324 -0.789", "O -1.902 -0.556 2.373", "Zr 1.877 -2.084 -1.695", "O -1.869 -0.682 -2.652", "Zr -3.141 0.514 0.971", "O -1.899 2.087 1.943", "Hf -0.641 0.864 3.295", "Hf -0.632 3.492 0.993", "O 0.617 1.954 -3.100"]}, "run_times": ["r²SCAN+rVV10 relaxation of the unit cell in our DFT code, with starts or steps proposed by the learned potential PET-MAD, and its Berry phases (12 atoms): 55 s on 8 vCPUs (AMD EPYC).", "r²SCAN+rVV10 relaxations and elastic bands of a clean wall in our DFT code, with starts or steps proposed by the learned potential PET-MAD (84 atoms): 2,424 s on 8 vCPUs (AMD EPYC).", "r²SCAN+rVV10 single points in our DFT code, with a search for lower electronic states (84 atoms): 437 s on 8 vCPUs (AMD EPYC).", "r²SCAN+rVV10 relaxations and elastic bands of the clean wall in the defect's cell, in our DFT code, with starts or steps proposed by the learned potential PET-MAD (168 atoms): 2,375 s on 16 vCPUs (AMD EPYC).", "r²SCAN+rVV10 relaxations of the defect with the wall at one place, in our DFT code, with starts or steps proposed by the learned potential PET-MAD, 6 runs (167 atoms): 192 to 214 s each on 8 vCPUs (AMD EPYC).", "r²SCAN+rVV10 relaxations in our DFT code, where the defect's forms at the wall's places differed, from each other's: 5 s on 16 vCPUs (AMD EPYC).", "a search by the learned potential PET-MAD for forms of the defect with one anion moved far, and r²SCAN+rVV10 relaxations in our DFT code of any low ones, 6 runs: 225 to 1,139 s each on 16 vCPUs (AMD EPYC, Intel Xeon).", "r²SCAN+rVV10 elastic bands of one step of the wall, in our DFT code, with starts or steps proposed by the learned potential PET-MAD, 3 runs (167 atoms): 997 to 1,267 s each on 16 vCPUs (AMD EPYC).", "r²SCAN+rVV10 single points in our DFT code, with a search for lower electronic states, 2 runs (167 to 168 atoms): 890 to 4,669 s each on 16 vCPUs (AMD EPYC).", "r²SCAN relaxation of the unit cell in our DFT code, with starts or steps proposed by the learned potential PET-MAD, and its Berry phases (12 atoms): 61 s on 8 vCPUs (AMD EPYC).", "r²SCAN single points in our DFT code, with a search for lower electronic states, 2 runs (167 to 168 atoms): 510 to 893 s each on 16 vCPUs (AMD EPYC).", "PBEsol relaxation of the unit cell in our DFT code, with starts or steps proposed by the learned potential PET-MAD, and its Berry phases (12 atoms): 62 s on 8 vCPUs (AMD EPYC).", "PBEsol single points in our DFT code, with a search for lower electronic states, 2 runs (167 to 168 atoms): 117 to 245 s each on 16 vCPUs (AMD EPYC).", "LDA relaxation of the unit cell in our DFT code, with starts or steps proposed by the learned potential PET-MAD, and its Berry phases (12 atoms): 55 s on 8 vCPUs (AMD EPYC).", "LDA single points in our DFT code, with a search for lower electronic states, 2 runs (167 to 168 atoms): 130 to 280 s each on 16 vCPUs (AMD EPYC).", "HSE06 relaxation of the unit cell in our DFT code, with starts or steps proposed by the learned potential PET-MAD (12 atoms): 60 s on 8 vCPUs (AMD EPYC).", "HSE06 single points in our DFT code, with a search for lower electronic states, 2 runs (167 to 168 atoms): 93 to 161 s each on one H200."]}